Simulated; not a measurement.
{"formula": "TlOF", "space_group": "Pnma", "property": "relaxed structure and formation energy", "method": {"name": "r²SCAN", "program": "our DFT code", "known_error": "On oxides and halides in our tests, it missed measured formation enthalpies by 0.07 eV per atom and volumes by 1% on average. Its competing phases and elements may have used any of our builds. Put on one zero, their energies agreed within 0.13 meV per atom in nine of ten, but about one magnetic run in fifty ended in another state."}, "notes": ["The values with spin–orbit coupling rest on a further run, with no atom moved. All the others leave it out. In our tests on six compounds, our DFT code and VASP differed by 0.01 eV per atom on average in the coupling's effect on the formation energy.", "The hull is built from a list of measured and predicted phases of these elements, in the same method. Most of those were relaxed by a learned potential and then loosely by DFT, which in a few left the potential's cell as it was.", "Without spin–orbit coupling, which lowers free atoms of Tl, Pb, Bi and Po, the cohesive energy is too high.", "The formation energy is relative to hcp Tl, O₂ molecules and F₂ molecules."], "structure": {"cell": {"a": 7.149, "b": 4.07, "c": 5.545}, "sites": [["Tl", "4c", 0.1331, 0.25, 0.2082], ["O", "4c", 0.3628, 0.25, 0.4481], ["F", "4c", 0.3996, 0.25, 0.9367]], "relaxed_in": "r²SCAN", "before_relaxation": {"source": "a calculated one from the Open Quantum Materials Database", "space_group": "Pnma", "cell": {"a": 7.547, "b": 3.797, "c": 5.534}, "sites": [["Tl", "4c", 0.1425, 0.25, 0.1859], ["O", "4c", 0.364, 0.25, 0.4376], ["F", "4c", 0.4011, 0.25, 0.9284]]}}, "values": {"formation_energy_eV_per_atom": -1.395, "energy_above_hull_meV_per_atom": 0, "cohesive_energy_eV_per_atom": 3.33, "band_gap_eV": 0.83, "gap_is_direct": false, "least_direct_gap_eV": 1.11, "density_g_per_cm3": 9.86, "volume_Å3_per_atom": 13.44, "magnetic_order": "none", "formation_energy_with_spin_orbit_eV_per_atom": -1.357, "band_gap_with_spin_orbit_eV": 0.84, "least_direct_gap_with_spin_orbit_eV": 1.12, "dimensions_of_bonding": 3, "is_polar": false, "nearest_neighbours_Å": {"Tl–O": 2.11, "Tl–F": 2.41}, "neighbours": {"Tl": "4 O (1 at 2.11, 1 at 2.12 and 2 at 2.49 Å, the nearest two 165° apart) and 4 F (2 at 2.41, 1 at 2.43 and 1 at 2.58 Å)", "O": "4 Tl (1 at 2.11, 1 at 2.12 and 2 at 2.49 Å, the nearest two 117° apart)", "F": "4 Tl (2 at 2.41, 1 at 2.43 and 1 at 2.58 Å)"}, "shortest_distances_of_other_pairs_Å": {"Tl–Tl": 3.6}, "lowest_mixture_of_other_formulas": [{"formula": "Tl3O2F5", "space_group": "Pnma", "share_of_atoms": 0.667, "formation_energy_eV_per_atom": -1.645, "structure_is_by_analogy": true}, {"formula": "Tl2O3", "space_group": "Ia-3", "share_of_atoms": 0.333, "formation_energy_eV_per_atom": -0.783, "structure_is_from": "the Materials Project"}], "energy_above_that_mixture_meV_per_atom": -37}, "measured": ["Measured on TlOF (cubic, I213): density 9.9 g/cm³."], "notes_on_the_results": {"notes": ["DFT reaches this structure both by itself and after a learned potential has taken the relaxation's first steps. No distortion of lower symmetry was looked for, except any that an order of spins or orbitals brings, so the crystal may be unstable against one.", "Through its 4 O and 4 F, Tl shares edges with 12 Tl.", "Another structure of this formula, one built by analogy with a form of InOF, in space group Fddd, lies 17 meV per atom above the crystal.", "The relaxed crystal is itself among the listed phases, one from OQMD.", "No moments survive from a start with parallel spins.", "The band gap is indirect, from a point near k = (0.03, 0.48, 0.12) to Γ. The least direct gap lies at Γ. Here k is in the reciprocal axes of the conventional cell.", "At its size, the gap in r²SCAN is typically 20 to 40% too narrow, by our tests, and can be under half the real one."]}, "run_times": {"relaxation_and_ground_state": ["The learned potential PET-MAD, first guess at the structure, which DFT may not use (12 atoms): 12 s on 4 vCPUs (AMD EPYC).", "Our DFT code, r²SCAN single point, 4 runs (12 atoms): from 6 s (72 k-points) to 11 s (224 k-points) on 4 vCPUs (Intel Xeon), summing to 35 s.", "Our DFT code, r²SCAN relaxation, 3 runs (12 atoms): from 8 s (60 k-points, 2 steps) to 13 s (60 k-points, 7 steps) on 4 vCPUs (Intel Xeon), summing to 33 s.", "Our DFT code, r²SCAN single point with band energies (12 atoms, 144 k-points, bands at 163 k-points): 6 s on 16 vCPUs (Intel Xeon).", "Our DFT code, r²SCAN single point with band energies (12 atoms, 144 k-points, bands at 11 k-points): 7 s on 4 vCPUs (Intel Xeon).", "Our DFT code, r²SCAN+SOC single point with band energies (12 atoms, 72 k-points, bands at 15 k-points): 6 s on 16 vCPUs (Intel Xeon).", "Together these used 9.0 vCPU-minutes."]}}